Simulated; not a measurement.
{"formula": "KZnAs", "space_group": "P6_3/mmc", "property": "Seebeck coefficient against doping and temperature", "of": {"carriers": "holes"}, "method": {"name": "Boltzmann equation at a constant relaxation time, on HSE06's bands with spin–orbit coupling, as our own script fitted them to its levels and r²SCAN's", "program": "The DFT code and BoltzTraP2 26.3.1", "known_error": "In our tests on 16 doped crystals with gaps under 1 eV in r²SCAN, it missed 66 measured coefficients by 20 μV/K in the median, and nine in ten by under 70. Our checks add no k-points between the lines that a note describes, so a value can occasionally be off by several times what they show, above all where many bands cross near an edge, as in a supercell."}, "notes": ["Each mass is that of one parabolic band with as many holes and the same conductivity or Seebeck coefficient.", "While one sign of carrier conducts, the coefficient depends on how the relaxation time changes with energy, and not on its length. The second set of values has scattering in proportion to the density of states, which in doped crystals missed measurements by more, nearly always falling short, and sometimes had the wrong sign.", "Doping only moves the Fermi level in the static crystal's bands, which is crude at 10²¹ per cm³. Phonon drag and polarons are left out, and whether the crystal can be so doped or so heated isn't calculated."], "caution": "Some of these results are doubtful; see the notes after them.", "values": {"net_doping_per_cm3": [1e+18, 1e+19, 1e+20, 1e+21], "seebeck_coefficient_microvolt_per_K": {"300 K": [375, 193, 85, 41], "600 K": [513, 322, 169, 75], "900 K": [605, 410, 235, 103]}, "seebeck_coefficient_with_scattering_by_density_of_states_microvolt_per_K": {"300 K": [304, 119, 11, 30], "600 K": [411, 218, 66, 53], "900 K": [481, 294, 126, 72]}, "seebeck_coefficient_by_axis_microvolt_per_K": {"a": {"300 K": [375, 193, 86, 41], "600 K": [514, 322, 170, 75], "900 K": [606, 411, 236, 104]}, "c": {"300 K": [390, 206, 73, null], "600 K": [498, 303, 129, null], "900 K": [544, 356, 168, null]}}, "conductivity_over_relaxation_time_1e18_per_ohm_m_s": {"300 K": [0.11, 1.0, 6.4, 47], "600 K": [0.074, 0.72, 5.8, 47], "900 K": [0.06, 0.59, 5.4, 47]}, "conductivity_over_relaxation_time_by_axis_1e18_per_ohm_m_s": {"a": {"300 K": [0.16, 1.5, 9.4, 70], "600 K": [0.11, 1.1, 8.6, 70], "900 K": [0.089, 0.88, 8.0, 70]}, "c": {"300 K": [0.0059, 0.056, 0.39, null], "600 K": [0.004, 0.039, 0.3, null], "900 K": [0.0028, 0.027, 0.23, null]}}, "undoped_seebeck_coefficient_microvolt_per_K": {"600 K": -461, "900 K": -330}, "undoped_seebeck_coefficient_with_scattering_by_density_of_states_microvolt_per_K": {"600 K": -924, "900 K": -636}, "undoped_seebeck_coefficient_by_axis_microvolt_per_K": {"a": {"600 K": -392, "900 K": -278}, "c": {"600 K": -992, "900 K": -715}}, "undoped_conductivity_over_relaxation_time_1e18_per_ohm_m_s": {"600 K": 4.1e-05, "900 K": 0.0033}, "undoped_conductivity_over_relaxation_time_by_axis_1e18_per_ohm_m_s": {"a": {"600 K": 5.4e-05, "900 K": 0.0043}, "c": {"600 K": 1.4e-05, "900 K": 0.0012}}, "undoped_carriers_of_each_sign_per_cm3": {"600 K": 140000000000000.0, "900 K": 1.3e+16}, "fermi_level_below_the_valence_band_top_eV": {"300 K": [-0.05, 0.02, 0.13, 0.37], "600 K": [-0.17, -0.05, 0.1, 0.37], "900 K": [-0.33, -0.15, 0.05, 0.36]}, "conductivity_mass_in_electron_masses": {"300 K": [0.25, 0.28, 0.44, 0.6], "600 K": [0.38, 0.39, 0.48, 0.6], "900 K": [0.47, 0.47, 0.52, 0.6]}, "seebeck_mass_in_electron_masses": {"300 K": [0.4, 0.42, 0.65, 1.4], "600 K": [0.58, 0.61, 0.79, 1.3], "900 K": [0.8, 0.81, 0.93, 1.2]}, "highest_power_factor_over_relaxation_time_1e10_W_per_m_K2_s": {"300 K": 8.2, "600 K": 27, "900 K": 50}, "doping_at_that_power_factor_per_cm3": {"300 K": 8e+20, "600 K": 8e+20, "900 K": 8e+20}, "seebeck_coefficient_at_that_power_factor_microvolt_per_K": {"300 K": 46, "600 K": 87, "900 K": 114}, "with_a_coefficient_of_at_least_100_microvolt_per_K": {"highest_power_factor_over_relaxation_time_1e10_W_per_m_K2_s": {"300 K": 4.3, "600 K": 26}, "doping_at_that_power_factor_per_cm3": {"300 K": 6e+19, "600 K": 5e+20}, "seebeck_coefficient_at_that_power_factor_microvolt_per_K": {"300 K": 101, "600 K": 101}}, "gap_of_these_bands_eV": 1.15}, "structure": {"cell": {"a": 4.196, "c": 10.109}, "sites": [["K", "2a", 0, 0, 0], ["Zn", "2c", "1/3", "2/3", 0.25], ["As", "2d", "1/3", "2/3", 0.75]], "relaxed_in": "r²SCAN+rVV10", "starting_structure": "a measured one from the Crystallography Open Database"}, "ground_state": {"method": "r²SCAN+rVV10", "program": "dft", "energy_above_hull_meV_per_atom": 0, "magnetic_order": "none"}, "notes_on_the_results": {"notes": ["The bands are r²SCAN's, corrected by a fit to HSE06's own levels at 42 k-points. Near the edges the fit misses a point that is left out of it by about 1 meV, on average.", "The bands have a gap of 1.15 eV, against a gap of 0.83 eV in r²SCAN with spin–orbit coupling.", "Within 0.3 eV of their top, the valence bands have maxima at Γ (one valley) and at Γ (one valley, 0.20 eV lower).", "The sums count the calculated bands' states within 1.2 eV of the band edges, with BoltzTraP2's limit on the Fermi function's argument (fd._FD_XMAX) set to 60. For the second set, our script finds the mean squared velocity at each energy in bins of 0.005 meV, on up to eight randomly shifted k-meshes.", "BoltzTraP2 interpolated the bands from 103 k-points that symmetry leaves distinct, and misses further points near the edges by about 1 meV. The crystal's lattice planes lie up to 10.1 Å apart, so each k-point near a band edge was put on a line of 16 across the zone, at right angles to those planes. As a check, the sums were repeated with lines of half as many, and with a Fourier series that is smoother from one line to the next, each time with other random shifts. That changes the given tables of Seebeck coefficients and conductivities by 5% or less, with a coefficient's size taken as at least 86 μV/K and at most 500. Any that it changes by over 5%, or doesn't give, is null, as is an axis's coefficient wherever its conductivity is. So is any mass or power factor that rests on one, or itself changes by over 10%, or whose best doping isn't settled. The values along an axis are null wherever it conducts under 2% as well as the best, since the fit's errors of a few meV can exceed the bands' own dispersion along it.", "The undoped values hang on the gap, and the coefficient above all on the assumption that electrons and holes have the same relaxation time. At 600 and 900 K they hold only for a perfect crystal, since a real one's defects can outnumber so few carriers. At 300 K so few carriers cross the gap that they aren't given.", "The values without an axis are for grains of all orientations side by side. It can conduct under 5% as well along c as it does at best, so the coefficient there is of little use, and a few carriers of the other sign can set it.", "The highest power factor is sought among the dopings of 10¹⁷ to 10²¹ per cm³ that give the coefficient the carriers' own sign, and leave the Fermi level within 0.5 eV of the gap. At 300 and 600 K its coefficient is under 100 μV/K in size, so the carriers' own conduction of heat would leave a poor thermoelectric.", "The remaining notes are on the crystal's structure and ground state.", "At its size, the gap in r²SCAN+rVV10 is typically 20 to 40% too narrow, by our tests, and can be under half the real one."]}, "run_times": {"this_property": ["r²SCAN single point, 2 runs (6 atoms): 6 s (108 k-points) and 9 s (324 k-points) on 4 vCPUs (AMD EPYC).", "r²SCAN single point with band energies, 2 runs (6 atoms, 192 k-points): 5 s (bands at 3 k-points) and 15 s (bands at 104 k-points) on 4 vCPUs (AMD EPYC).", "r²SCAN+SOC single point with band energies, 2 runs (6 atoms, 147 k-points): 11 s (bands at 36 k-points) and 11 s (bands at 35 k-points) on 16 vCPUs (AMD EPYC).", "r²SCAN+SOC single point with band energies, 3 runs (6 atoms, 147 k-points): from 14 s (bands at 13 k-points) to 17 s (bands at 10 k-points) on 4 vCPUs (AMD EPYC), summing to 47 s.", "Gaussian-process model of a hybrid's correction to the bands, 3 runs: 1 to 2 s each on 4 vCPUs (AMD EPYC), summing to 4 s.", "HSE06+SOC single point with band energies, 2 runs (6 atoms, 50 k-points, light settings): 73 s (bands at 18 k-points) and 76 s (bands at 14 k-points) on 16 vCPUs (AMD EPYC).", "r²SCAN+SOC single point with band energies (6 atoms, 147 k-points, bands at 47 k-points): 9 s on 16 vCPUs (Intel Xeon).", "BoltzTraP2, band interpolation and Boltzmann transport, 3 runs (6 atoms, 6 bands): from 30 s (103 irreducible k-points) to 49 s (87 irreducible k-points) on 4 vCPUs (AMD EPYC), summing to 2.1 min.", "BoltzTraP2, band interpolation and search for valleys (6 atoms, 6 bands, 62 irreducible k-points): 21 s on 4 vCPUs (AMD EPYC).", "Together these used 64 vCPU-minutes."]}}